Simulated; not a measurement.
{"formula": "Ag10Si4O13", "space_group": "P-1", "property": "band gap under pressure", "method": {"name": "r²SCAN, from cells of slightly less and more volume with the shape and atoms relaxed, at 0 K", "program": "dft", "known_error": "In our tests of r²SCAN on nine mostly stiff crystals without moments, the gap's dE/d ln V was on average 1.0 eV from the measured one and its dE/dP 7 meV per GPa, though a soft crystal's error per GPa can be many times that."}, "notes": ["The remaining notes are on the crystal's structure and ground state.", "r²SCAN puts Cu's and Ag's filled d levels too high, so such a compound's gap is typically 0.8 to 1.5 eV too narrow, and can close."], "caution": "Some of these results are doubtful; see the notes after them.", "values": {"gap_slope_with_pressure_meV_per_GPa": null, "gap_slope_with_log_volume_eV": null, "least_direct_gap_slope_with_log_volume_eV": null, "hydrostatic_bulk_modulus_GPa": null}, "structure": {"cell": {"a": 7.996, "b": 9.211, "c": 11.367, "alpha": 112.49, "beta": 98.25, "gamma": 101.56}, "sites": [["Ag", "2i", 0.0114, 0.1968, 0.076], ["Ag", "2i", 0.1231, 0.5983, 0.1341], ["Ag", "2i", 0.1678, 0.7192, 0.4202], ["Ag", "2i", 0.1539, 0.4058, 0.4205], ["Ag", "2i", 0.2131, 0.1654, 0.5626], ["Ag", "2i", 0.3208, 0.3695, 0.9295], ["Ag", "2i", 0.3049, 0.0693, 0.0606], ["Ag", "2i", 0.3836, 0.7673, 0.0431], ["Ag", "2i", 0.4269, 0.8691, 0.3282], ["Ag", "2i", 0.4297, 0.267, 0.4076], ["Si", "2i", 0.0716, 0.966, 0.2499], ["Si", "2i", 0.2159, 0.577, 0.7451], ["Si", "2i", 0.2637, 0.9106, 0.7344], ["Si", "2i", 0.4464, 0.5118, 0.2511], ["O", "2i", 0.0158, 0.791, 0.1226], ["O", "2i", 0.1093, -0.005, 0.7082], ["O", "2i", 0.1154, 0.4093, 0.6166], ["O", "2i", 0.1572, 0.7287, 0.7216], ["O", "2i", 0.1691, 0.5797, 0.8793], ["O", "2i", 0.1768, 0.1185, 0.2231], ["O", "2i", 0.1893, 0.9588, 0.376], ["O", "2i", 0.2745, 0.4215, 0.1271], ["O", "2i", 0.3675, 0.8872, 0.6208], ["O", "2i", 0.3894, 0.5578, 0.3892], ["O", "2i", 0.3914, 0.0143, 0.8809], ["O", "2i", 0.4311, 0.6176, 0.7606], ["O", "2i", 0.4318, 0.3268, 0.7556]], "relaxed_in": "r²SCAN", "starting_structure": "a measured one from the Crystallography Open Database"}, "ground_state": {"method": "r²SCAN", "program": "dft", "energy_above_hull_meV_per_atom": 23, "band_gap_eV": 0.67, "magnetic_order": "none"}, "notes_on_the_results": {"notes": ["Under pressure the structure rearranges, with atoms moving by up to 0.27 Å, so the numbers that follow may be far off, and don't count as results. With 2% less and more volume (steps of 0.02 in ln V), and the shape and atoms relaxed, the pressure changes by +1.56 and −1.04 GPa, which is a bulk modulus of 65.0 GPa. Each 1% of volume changes a by −0.06%, b by 0.68% and c by 0.58%, and the angles too. The r²SCAN gap changes by −3 meV when squeezed and by +24 meV when stretched. Those make no single slope. The squeezed side alone gives a dE/d ln V of 0.17 eV and the stretched side 1.21, and neither counts as a result. The least direct gap changes by −9 meV when squeezed and by +36 meV when stretched. Those make no single slope. The squeezed side alone gives a dE/d ln V of 0.44 eV and the stretched side 1.81, and neither counts as a result.", "The remaining notes are on the crystal's structure and ground state.", "The crystal's relaxation moved far from the starting structure."]}, "run_times": {"this_property": ["r²SCAN relaxation in a fixed cell, 11 runs (54 atoms, 60 k-points): from 94 s to 6.2 min (both of those: 7 steps) on 16 vCPUs, summing to 39 min.", "r²SCAN single point with band energies, 3 runs (54 atoms, bands at 65 k-points): from 38 s to 73 s (both of those: 36 k-points) on 16 vCPUs, summing to 3.0 min.", "Together these used 11 vCPU-hours."]}}